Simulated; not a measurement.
{"formula": "Tl3TaSe4", "space_group": "I-43m", "property": "refractive index and optical absorption", "method": {"name": "r²SCAN+rVV10 by independent particles, moved to HSE06's gap, without excitons, local fields, phonons or spin–orbit coupling", "program": "dft", "known_error": "In our tests on 54 crystals with direct gaps over 1.2 eV, it missed the refractive index measured below the gap by 3% on average, while Abbe numbers were about a quarter too high, and absorption near the edge was often only half the measured."}, "notes": ["If p, d or f levels of Tl form a band edge, spin–orbit coupling mixes them, which can brighten a weak or forbidden transition, though not one that parity forbids.", "The onsets share the error of HSE06's gap. In our tests on 56 compounds of Tl, Pb or Bi, HSE06 without spin–orbit coupling missed the measured gap by 0.5 eV on average, and was usually too wide.", "The remaining notes are on the crystal's structure and ground state.", "The gap in r²SCAN+rVV10 is typically 20 to 30% too narrow, by our tests.", "With spin–orbit coupling a gap in r²SCAN+rVV10 is usually too narrow, so it needn't be nearer the real one than the gap without."], "caution": "Some of these results are doubtful; see the notes after them.", "structure": {"cell": {"a": 7.873}, "sites": [["Tl", "6b", 0, 0.5, 0.5], ["Ta", "2a", 0, 0, 0], ["Se", "8c", 0.176, 0.176, 0.176]], "relaxed_in": "r²SCAN+rVV10", "starting_structure": "a calculated one from the Materials Project"}, "values": {"refractive_index_at_long_wavelengths": 2.76, "electronic_permittivity": 7.63, "refractive_index_at_589_nm": 3.07, "abbe_number": 6.4, "onset_of_direct_absorption_at_1_per_μm_eV": 2.92, "onset_above_band_gap_eV": 0.15, "onset_of_direct_absorption_at_10_per_μm_eV": 3.1, "direct_absorption_at_589_nm_per_μm": 0, "efficiency_of_an_ideal_solar_cell_0.5_μm_thick_by_direct_absorption_percent": 5.5}, "ground_state": {"method": "r²SCAN+rVV10", "program": "dft", "energy_above_hull_meV_per_atom": 0, "magnetic_order": "none"}, "notes_on_the_results": {"notes": ["Every transition is moved up by 0.36 eV, which makes the least direct gap 2.78 eV, as in HSE06. That is also its band gap.", "The transition across r²SCAN+rVV10's least direct gap, at N, is forbidden or nearly so: its Kane energy 2|p|²/m is under 0.01 eV. The first transition at that point whose mean Kane energy is 1 eV or more lies 0.67 eV higher.", "Up to 10 eV, the mean ε₂, smoothed, has a peak of 17 at 3.7 eV.", "Sunlight (AM1.5G) offers 3.3 mA/cm² above the band gap of 2.78 eV, of which a film 500 nm thick on a mirror, with no reflection at its front, absorbs 2.4. With only the radiative loss of a perfect absorber with that gap, a film's efficiency would be 5.5%.", "Spin–orbit coupling, which is left out, narrows the least direct gap by 0.32 eV, and may move the onsets by as much. The Abbe number would be lower, with the edge so near to blue light. A solar cell's efficiency could be far from this one."]}, "run_times": {"this_property": ["HSE06 single point (8 atoms, 32 k-points): 14 s on 16 vCPUs (AMD EPYC).", "r²SCAN+rVV10 single point with independent-particle optics, 2 runs (8 atoms, 4×4×4 k-mesh): 14 s (1 k-point for the optics, 21 empty bands) and 48 s (49 empty bands) on 4 vCPUs (AMD EPYC).", "Together these used 7.9 vCPU-minutes."]}}